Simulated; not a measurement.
{"formula": "Sr6YAl(BO3)6", "space_group": "R-3", "property": "point defect", "of": {"defect": "Li on Sr's site"}, "method": {"name": "HSE06 supercell at one k-point, with the atoms held where r²SCAN left them after a search in PBEsol, and corrected for its size", "program": "VASP 6.6.1, with our DFT code for the band gap and the permittivities, and pydefect 0.10.1 for the correction", "known_error": "Only two deep acceptors' levels were checked, which were 0.06 and 0.13 eV deeper than measured; it binds localised holes less deeply than our study in r²SCAN, by up to 2 eV in the widest gaps."}, "notes": ["Charges from +1 to −1 were calculated, in a supercell of 128 atoms whose images lie 12.2 Å apart. There, at one mean-value k-point, away from Γ, VASP relaxed eight defect structures with PBEsol, and then, with r²SCAN, the best at each charge that the defect held. A relaxation stops, often at its first step in the second functional, once it is predicted to gain under 4 meV more in the first or 8 meV in the second, and that gain is counted. One that runs out of steps may have up to 50 meV left. The size correction (after Kumagai and Oba) uses a static permittivity of 10.1 to 10.4 by axis.", "Only the nearest neighbours are listed, so longer bonds may be left out.", "The remaining notes are on the crystal's structure and ground state.", "The gap in r²SCAN is typically 20 to 30% too narrow, by our tests."], "caution": "Some of these results are doubtful; see the notes after them.", "structure": {"cell": {"a": 12.164, "c": 9.089}, "sites": [["Sr", "18f", 0.042, 0.4725, 0.3045], ["Y", "3a", 0, 0, 0], ["Al", "3b", 0, 0, 0.5], ["B", "18f", 0.0573, 0.1901, 0.244], ["O", "18f", 0.0088, 0.2633, 0.195], ["O", "18f", 0.0312, 0.8701, 0.151], ["O", "18f", 0.0413, 0.1494, 0.3884]], "relaxed_in": "r²SCAN", "starting_structure": "a calculated one from the Materials Cloud three-dimensional crystals database, as copied in the data set Massive Atomic Diversity"}, "values": {"host_band_gap_eV": 6.82, "stable_charges": [0, -1], "further_charges_may_be_stable": true, "transition_levels": [{"charges": "0/-1", "above_valence_band_eV": 0.89, "below_conduction_band_eV": 5.94}]}, "ground_state": {"method": "r²SCAN", "program": "our DFT code", "energy_above_hull_meV_per_atom": 0, "magnetic_order": "none"}, "notes_on_the_results": {"notes": ["VASP then ran HSE06 on two of the defect's structures and on the perfect cell, with the atoms held. Those are the states that were stable in r²SCAN or might become so, and the hybrid hasn't tested any other charge. The valence-band top is the perfect cell's highest level, moved by r²SCAN's step from its k-point to the true top, and the gap of 6.8 eV is HSE06's by our DFT code.", "As the Fermi level rises through the gap, the defect's charge goes from 0 to −1. (0/−1) lies 0.89 eV above the valence-band top and 5.94 eV below the conduction-band bottom. No positive state was found to be stable in the gap (but no starting structure put a second hole into the first one's distortion).", "Counting from the valence-band top, the study from r²SCAN's energies, in the same gap, has (0/−1) at 1.69 eV. That study's energy at a charge of 0 isn't plain r²SCAN's, whose self-interaction tends to spread a carrier. The trapped hole's energy is taken from its orbital, as calculated in the same structure without that carrier.", "At a charge of −1, it has 3 O at 1.97 to 2.04 Å and 1 B at 2.95 Å, where Sr had 9 O at 2.52 to 2.83 Å and 3 B at 2.89 to 3.02 Å (of which 2 B are now 3.27 to 3.72 Å away and 6 O are now 2.96 to 3.61 Å away), and lies 0.9 Å off the site. At a charge of 0, with one unpaired electron and 63% of the atoms' spin on one O, it has 3 O at 1.95 to 2.04 Å and 1 B at 2.97 Å, where Sr had 9 O at 2.52 to 2.83 Å and 3 B at 2.89 to 3.02 Å (of which 2 B are now 3.27 to 3.66 Å away and 6 O are now 2.95 to 3.60 Å away), and lies 1.0 Å off the site.", "With self-interaction taken out, the study in r²SCAN traps a hole 1.69 eV from the valence-band top, at a charge of 0. Methods can differ by half an eV or more on such a carrier, even on one structure.", "HSE06 often makes so wide a gap too narrow, by a few tenths of an eV or, in the widest, by over 2 eV, so levels may lie further from one edge or both than is given, and one just inside the true gap may be missed."]}, "run_times": {"this_property": ["Our DFT code, r²SCAN single point (32 atoms, 3×3×3 k-mesh): 13 s on 4 vCPUs (AMD EPYC).", "Our DFT code, HSE06 single point with band energies (32 atoms, 3×3×3 k-mesh, bands at 1 k-point): 1.7 min on 16 vCPUs (Intel Xeon).", "Our DFT code, r²SCAN single point with band energies (32 atoms, 4×4×4 k-mesh, bands at 4 k-points): 12 s on 16 vCPUs (Intel Xeon).", "Our DFT code, r²SCAN DFPT Γ-point phonons, permittivity and Born charges with their ground state (32 atoms, 3×3×3 k-mesh, further k-points of its own for the field's response): 59 s on 16 vCPUs (AMD EPYC).", "pydefect, finite-size charge corrections, 20 runs: 2 to 5 s each on 4 vCPUs, summing to 61 s.", "Its runs, timed or not, include those on the perfect crystal, and the semilocal search for the defect's structures."]}}